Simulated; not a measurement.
{"formula": "EuAg4In8", "space_group": "I4/mmm", "property": "Bader charges", "method": {"name": "r²SCAN, with Bader's analysis of the density", "program": "our DFT code", "known_error": "In our tests on over 100 crystals, our DFT code's and VASP's mean charges of an element differed by 0.01 e in the median, and by about 0.3 e at most, in perchlorates, where our DFT code's match a calculation with all the electrons."}, "notes": ["A Bader charge is not an oxidation state: in a salt it's usually smaller, and in an alloy it also counts how the atoms share the space.", "Our own script averages the atoms' charges, and gives any maximum of the density on a bond between two like atoms of a non-metal or metalloid to those atoms.", "Electrons between the atoms, as in an electride, count as an atom's unless the density has a maximum there.", "The remaining notes are on the crystal's structure and ground state.", "r²SCAN puts Eu's filled 4f levels too high, which narrows the gap of a compound of divalent Eu or closes it, and its volume can be 5% too small.", "r²SCAN can choose the wrong magnetic order in a metal."], "caution": "The crystal's structure or ground state is in some doubt; see the notes after the results.", "values": {"mean_charges_e": {"Eu": 1.26, "Ag": -0.35, "In": 0.02}, "mean_basin_volumes_Å3": {"Eu": 22.8, "Ag": 20.7, "In": 23.7}}, "structure": {"cell": {"a": 10.027, "c": 5.876}, "sites": [["Eu", "2a", 0, 0, 0], ["Ag", "8f", 0.25, 0.25, 0.25], ["In", "8i", 0.3459, 0, 0], ["In", "8j", 0.2845, 0.5, 0]], "relaxed_in": "r²SCAN", "starting_structure": "a calculated one from the Materials Project"}, "ground_state": {"method": "r²SCAN", "program": "our DFT code", "energy_above_hull_meV_per_atom": 27, "magnetic_order": "antiferromagnetic", "kind_of_order_is_decided_in_this_method": false}, "notes_on_the_results": {"notes": ["The remaining notes are on the crystal's structure and ground state.", "The magnetic order is undecided, since the lowest states are too close to rank with confidence."]}, "run_times": {"this_property": ["Our DFT code, r²SCAN single point with Bader charges (26 atoms, 160 k-points, spin-polarised): 2.3 min on 16 vCPUs (AMD EPYC)."]}}